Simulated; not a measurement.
{"formula": "YS", "space_group": "Fm-3m", "property": "the elastic constants, and the bulk, shear and Young's moduli, in a hybrid", "method": {"name": "small strains in a hybrid, starting from the crystal as relaxed in r²SCAN0", "program": "dft", "run_in": "r²SCAN0", "as_run": ["The DFT code strained the relaxed crystal in r²SCAN0. Its stresses are corrected for a coarse k-mesh by runs of r²SCAN. r²SCAN has next to no gap there, so that correction is rough. With unscreened exchange a metal's shear constants may be further off."], "in_general": "The crystal is strained slightly along each independent direction, in the hybrid that relaxed it and its own magnetic order. Each cell's atoms are relaxed on a coarse k-mesh, and r²SCAN's change of stress on a fine one corrects for that, except in a magnetic or correlated insulator, or where a strain nearly closes r²SCAN's gap. The moduli are Hill's means at 0 K. The DFT code relaxes the crystal and each strained cell's atoms, and gives the stresses. Our own scripts combine them and fit the constants."}, "caution": "Some of these results are doubtful; see the notes after them.", "values": {"bulk_modulus_in_GPa": 105, "shear_modulus_in_GPa": 44, "Young's_modulus_in_GPa": 116}, "structure": {"cell": {"a": 5.508}, "sites": [["Y", "4a", 0, 0, 0], ["S", "4b", 0.5, 0.5, 0.5]], "relaxed_in": "r²SCAN0", "starting_structure": "a measured one from the Crystallography Open Database"}, "notes_on_the_results": {"notes": ["The DFT code strained the relaxed crystal in r²SCAN0. Its stresses are corrected for a coarse k-mesh by runs of r²SCAN. r²SCAN has next to no gap there, so that correction is rough. With unscreened exchange a metal's shear constants may be further off.", "Elastic constants in GPa (atoms relaxed under strains of about 2%): C₁₁ = 245, C₁₂ = 35.1, C₄₄ = 22.6.", "A polycrystal, by Hill's mean: bulk modulus 105 GPa, shear modulus 44.3 GPa, Young's modulus 116 GPa, Poisson's ratio 0.32. The crystal is so anisotropic that the mean is only a rough guide, since Reuss's and Voigt's bounds put the shear modulus between 33.0 and 55.6 GPa.", "With 1,331 k-points on the coarse mesh in place of 1,024, the bulk and shear moduli are 105 and 49.4 GPa, and single strains' stiffnesses move by up to 19%.", "Held at the hybrid's lattice and not its own, and with its atoms relaxed, r²SCAN gives a bulk modulus of 105 GPa and a shear modulus of 49.5 GPa."], "on_the_method": {"caveats": ["With 1,331 k-points on the coarse mesh in place of 1,024, the bulk and shear moduli are 105 and 49.4 GPa, and single strains' stiffnesses move by up to 19%."]}}, "run_times": {"this_calculation": ["r²SCAN relaxation in a fixed cell for the elastic constants (2 atoms, 21×21×21 k-mesh, 1 step): 5 s on 4 vCPUs (Intel Xeon).", "r²SCAN relaxation in a fixed cell for the elastic constants, 2 runs (2 atoms, 21×21×21 k-mesh, 1 step): 10 to 18 s each on 16 vCPUs (Intel Xeon).", "r²SCAN0 relaxation in a fixed cell for the elastic constants, 2 runs (2 atoms, 1,024 k-points, 1 step): 90 s to 3.2 min each on 16 vCPUs (Intel Xeon).", "r²SCAN single point for the elastic constants, 6 runs (2 atoms): from 2 s (11×11×11 k-mesh) to 13 s (21×21×21 k-mesh) on 4 vCPUs, summing to 36 s.", "r²SCAN0 single point for the elastic constants, 2 runs (2 atoms, 11×11×11 k-mesh): 26 to 31 s each on 16 vCPUs (AMD EPYC).", "Together these used 1.7 vCPU-hours."]}}